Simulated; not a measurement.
{"formula": "KAu3Sn3", "space_group": "Pmmn", "property": "orbital make-up of the electronic states", "method": {"name": "r²SCAN, with Löwdin's projections of the states", "program": "our DFT code", "known_error": "In our tests on 61 crystals, our DFT code and VASP agreed within 0.05 eV on a centre and 1 point on a share nine times in ten, but another choice of orbitals often changes a share by 10 to 60% of itself, and typically moves a centre by 0.1 eV, or by 0.3 for an early metal's d and 0.7 for a metal's p."}, "notes": ["Our DFT code projects the states on free atoms' orbitals, made orthogonal by Löwdin's method, and our own script averages over energy, so counts and shares are approximate.", "A shell's centre is the mean energy of the middle 80% of its filled states, over all its element's atoms, and its marks are the means around their 10% and 90% points. Its count includes its share of the bonds, so a formally empty shell has one too.", "Energies are from the Fermi level, and states are counted down to −12 eV, or −17 for K 3p, Sn 5s and Sn 5p. A shell may have gaps between its marks, so its centre is a mean and needn't be a level. Weight in a distant band can pull a mark far out, and the centre too.", "Densities of states are of both spins, and are converged to about 5%, except beside narrow peaks and in dips. Those at the Fermi level are averaged over about 0.1 eV, so beside a steep edge they take in its tail.", "The empty d shell of K isn't projected on, though those of Ca, Sr and Ba are. So the other atoms' figures take in part of that weight, and can read up to about a fifth higher than they would beside one of those three.", "The rest of the states lies in shells that aren't named, such as most elements' outer s, or in no orbital, as between the atoms. Most metals' empty p shells aren't projected on, so their neighbours' counts and shares take in part of that weight.", "These states are calculated without spin–orbit coupling, which would split Au 5d and Sn 5p."], "values": {"filled_shells": {"K 3p": {"electrons_per_atom": 6.0, "centre_eV": -14.83, "lower_mark_eV": -14.9, "upper_mark_eV": -14.8}, "Au 5d": {"electrons_per_atom": 9.7, "centre_eV": -4.88, "lower_mark_eV": -6.0, "upper_mark_eV": -3.4}, "Sn 5s": {"electrons_per_atom": 1.7, "centre_eV": -7.17, "lower_mark_eV": -9.9, "upper_mark_eV": -1.8}, "Sn 5p": {"electrons_per_atom": 2.7, "centre_eV": -3.38, "lower_mark_eV": -7.1, "upper_mark_eV": -0.6}}, "states_at_the_fermi_level_per_eV_per_atom": 0.35, "mean_states_per_eV_per_atom_in_ranges_from_the_fermi_level": {"−1.5 to 0 eV": 0.35, "−0.3 to 0 eV": 0.31, "0 to 0.3 eV": 0.33, "0 to 1.5 eV": 0.33}, "shares_at_the_fermi_level_percent": {"Sn 5p": 59, "Au 5d": 12, "Sn 5s": 10, "the rest": 19}, "states_at_the_fermi_level_per_eV_per_atom_of_its_element": {"Au 5d": 0.095, "Sn 5s": 0.085, "Sn 5p": 0.49}}, "structure": {"origin_choice": 2, "cell": {"a": 4.67, "b": 7.756, "c": 9.405}, "sites": [["K", "2a", 0.25, 0.25, 0.2359], ["Au", "2b", 0.25, 0.75, 0.4258], ["Au", "4e", 0.25, 0.0361, 0.9157], ["Sn", "2b", 0.25, 0.75, 0.1112], ["Sn", "4e", 0.25, 0.0464, 0.6213]], "relaxed_in": "r²SCAN", "starting_structure": "a measured one from the Crystallography Open Database"}, "ground_state": {"method": "r²SCAN", "program": "our DFT code", "energy_above_hull_meV_per_atom": 0, "magnetic_order": "none"}, "notes_on_the_results": {"notes": ["Within 1.5 eV of the Fermi level the density of states, per eV and atom and averaged over about 0.1 eV, is highest (0.46) at +1.30 eV. Within 1.5 eV of the Fermi level it is lowest (0.24) at +0.80 eV."]}, "run_times": {"this_property": ["Our DFT code, r²SCAN single point with density of states (14 atoms, 160 k-points, 882-point k-mesh for the density of states): 52 s on 16 vCPUs (AMD EPYC)."]}}